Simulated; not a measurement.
{"formula": "Nb4MnSi3", "space_group": "I4/mcm", "property": "orbital make-up of the electronic states", "method": {"name": "r²SCAN, with Löwdin's projections of the states", "program": "our DFT code", "known_error": "In our tests on 61 crystals, our DFT code and VASP agreed within 0.05 eV on a centre and 1 point on a share nine times in ten, but another choice of orbitals often changes a share by 10 to 60% of itself, and typically moves a centre by 0.1 eV, or by 0.3 for an early metal's d and 0.7 for a metal's p."}, "notes": ["Our DFT code projects the states on free atoms' orbitals, made orthogonal by Löwdin's method, and our own script averages over energy, so counts and shares are approximate.", "A shell's centre is the mean energy of the middle 80% of its filled states, over all its element's atoms, and its marks are the means around their 10% and 90% points. Its count includes its share of the bonds, so a formally empty shell has one too.", "Energies are from the Fermi level, and states are counted down to −12 eV, or −17 for Nb 4d and Si 3p. A shell may have gaps between its marks, so its centre is a mean and needn't be a level. Weight in a distant band can pull a mark far out, and the centre too.", "Densities of states are of both spins, and are converged to about 5%, except beside narrow peaks and in dips. Those at the Fermi level are averaged over about 0.1 eV, so beside a steep edge they take in its tail.", "The rest of the states lies in shells that aren't named, such as most elements' outer s, or in no orbital, as between the atoms. Most metals' empty p shells aren't projected on, so their neighbours' counts and shares take in part of that weight.", "The remaining notes are on the crystal's structure and ground state.", "r²SCAN can give a metal moments that are too large, or that the real one lacks, and can choose the wrong order."], "caution": "The crystal's structure or ground state is in some doubt; see the notes after the results.", "values": {"filled_shells": {"Nb 4d": {"electrons_per_atom": 4.4, "centre_eV": -2.51, "lower_mark_eV": -6.1, "upper_mark_eV": -0.6}, "Mn 3d": {"electrons_per_atom": 5.7, "centre_eV": -2.59, "lower_mark_eV": -4.3, "upper_mark_eV": -0.7}, "Si 3p": {"electrons_per_atom": 2.9, "centre_eV": -3.73, "lower_mark_eV": -6.2, "upper_mark_eV": -1.6}}, "states_at_the_fermi_level_per_eV_per_atom": 0.31, "mean_states_per_eV_per_atom_in_ranges_from_the_fermi_level": {"−1.5 to 0 eV": 0.67, "−0.3 to 0 eV": 0.41, "0 to 0.3 eV": 0.41, "0 to 1.5 eV": 0.57}, "shares_at_the_fermi_level_percent": {"Nb 4d": 64, "Mn 3d": 19, "Si 3p": 9, "the rest": 8}, "states_at_the_fermi_level_per_eV_per_atom_of_its_element": {"Nb 4d": 0.4, "Mn 3d": 0.48, "Si 3p": 0.075}}, "structure": {"cell": {"a": 9.931, "c": 4.956}, "sites": [["Nb", "16k", 0.0817, 0.2182, 0], ["Mn", "4b", 0, 0.5, 0.25], ["Si", "4a", 0, 0, 0.25], ["Si", "8h", 0.1545, 0.6545, 0]], "relaxed_in": "r²SCAN", "starting_structure": "a calculated one from the Alexandria database"}, "ground_state": {"method": "r²SCAN", "program": "our DFT code", "energy_above_hull_meV_per_atom": 23, "magnetic_order": "antiferromagnetic"}, "notes_on_the_results": {"notes": ["Within 1.5 eV of the Fermi level the density of states, per eV and atom and averaged over about 0.1 eV, is highest (0.96) at −1.45 eV. Within 1.5 eV of the Fermi level it is lowest (0.31) at the Fermi level.", "The remaining notes are on the crystal's structure and ground state.", "A non-collinear magnetic order, of which none was calculated, is likely to be lower.", "In its magnetic order, a distortion shifts atoms by up to 0.02 Å, which is averaged out in the structure that is given."]}, "run_times": {"this_property": ["Our DFT code, r²SCAN single point with density of states (64 atoms, 4×4×4 k-mesh, 7×7×7 k-mesh for the density of states, spin-polarised): 13 min on 16 vCPUs (AMD EPYC)."]}}